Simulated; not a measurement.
{"formula": "SrSeO3", "space_group": "P2_1/c", "property": "point defect", "of": {"defect": "Cl on O's site", "site": ["O", "4e", 0.3539, -0.0628, 0.7657]}, "method": {"name": "HSE06 supercell at one k-point, with the atoms held where r²SCAN+rVV10 left them after a search in PBEsol, and corrected for its size", "program": "VASP 6.6.1, with our DFT code for the band gap and the permittivities, and pydefect 0.10.1 for the correction"}, "notes": ["Only the nearest neighbours are listed, so longer bonds may be left out.", "The remaining notes are on the crystal's structure and ground state.", "The gap in r²SCAN+rVV10 is typically 20 to 30% too narrow, by our tests."], "caution": "Some of these results are doubtful; see the notes after them.", "structure": {"cell": {"a": 5.706, "b": 6.486, "c": 8.132, "beta": 95.38}, "sites": [["Sr", "4e", 0.1454, 0.215, 0.1746], ["Se", "4e", 0.3424, 0.6927, 0.0823], ["O", "4e", 0.0966, 0.6584, 0.5973], ["O", "4e", 0.3539, -0.0628, 0.7657], ["O", "4e", 0.2296, 0.5087, 0.9479]], "relaxed_in": "r²SCAN+rVV10", "starting_structure": "a calculated one from the Alexandria database"}, "values": {"host_band_gap_eV": 5.89, "stable_charges": [1, 0, -1], "transition_levels": [{"charges": "+1/0", "above_valence_band_eV": 2.51, "below_conduction_band_eV": 3.37}, {"charges": "0/-1", "above_valence_band_eV": 3.02, "below_conduction_band_eV": 2.87}]}, "ground_state": {"method": "r²SCAN+rVV10", "program": "our DFT code", "energy_above_hull_meV_per_atom": 71, "magnetic_order": "none"}, "notes_on_the_results": {"notes": ["Charges from +1 to −1 were calculated, in a supercell of 80 atoms whose images lie 11.4 Å apart. There, at one mean-value k-point, away from Γ, VASP relaxed twelve defect structures with PBEsol, and then, with r²SCAN+rVV10, the best at each charge that the defect held. A relaxation stops, often at its first step in the second functional, once it is predicted to gain under 4 meV more in the first or 8 meV in the second, and that gain is counted. One that runs out of steps may have up to 50 meV left. The size correction (after Kumagai and Oba) uses a static permittivity of 9.1 to 16.7 by axis. Of three sites it is on the one that is lowest at a charge of +1, by 0.59 and 0.69 eV in PBEsol. Its other charges were started only there, and on another site its levels may differ.", "VASP then ran HSE06 on three of the defect's structures and on the perfect cell, with the atoms held. Those are the states that were stable in r²SCAN or might become so, and the hybrid hasn't tested any other charge. The valence-band top is the perfect cell's highest level, moved by r²SCAN's step from its k-point to the true top, and the gap of 5.9 eV is HSE06's by our DFT code.", "As the Fermi level rises through the gap, the defect's charge goes from +1 to 0, then −1. (+1/0) lies 2.51 eV above the valence-band top and 3.37 eV below the conduction-band bottom. (0/−1) lies 3.02 eV above the valence-band top and 2.87 eV below the conduction-band bottom.", "Counting from the valence-band top, the study from r²SCAN+rVV10's energies, in the same gap, has (+1/0) at 2.47 eV; (0/−1) at 3.09 eV.", "At a charge of +1, it has 3 Se at 2.64 to 3.04 Å, 3 Sr at 2.90 to 3.16 Å and 4 O at 3.06 to 3.21 Å, where O had 3 Se at 1.71 to 3.15 Å, 3 Sr at 2.62 to 3.10 Å and 4 O at 2.63 to 3.25 Å, and lies 0.4 Å off the site. At a charge of 0, with one unpaired electron and 58% of the atoms' spin on one Se, it has 3 Se at 2.86 to 2.95 Å, 4 Sr at 2.89 to 3.22 Å and 7 O at 3.01 to 3.39 Å, where O had 2 Se at 1.71 to 3.03 Å, 3 Sr at 2.62 to 3.10 Å and 4 O at 2.63 to 3.53 Å, and lies 0.8 Å off the site. At a charge of −1, it has 3 Se at 2.85 to 3.10 Å, 4 Sr at 2.86 to 3.10 Å and 8 O at 2.95 to 3.48 Å, where O had 3 Se at 1.71 to 3.15 Å, 3 Sr at 2.62 to 3.10 Å and 4 O at 2.63 to 3.53 Å, and lies 1.1 Å off the site.", "HSE06 often makes so wide a gap too narrow, by a few tenths of an eV or, in the widest, by over 2 eV, so levels may lie further from one edge or both than is given, and one just inside the true gap may be missed.", "The remaining notes are on the crystal's structure and ground state.", "The crystal's relaxation moved far from the starting structure.", "The crystal's strongest bonds, judged by their lengths, formed layers before its relaxation, and now form a three-dimensional network.", "The crystal lies 71 meV per atom above another structure of this formula, a measured one (COD 2213989) in space group P2_1/m."], "on_the_method": {"known_error": "Twenty donors' levels were 0.13 eV from measured ones on average, but the eight deeper than 0.1 eV were 0.3 off and the worst 1.2."}}, "run_times": {"this_property": ["Our DFT code, r²SCAN single point (20 atoms, 36 k-points): 25 s on 4 vCPUs (Intel Xeon).", "Our DFT code, r²SCAN single point (20 atoms, 126 k-points): 17 s on 16 vCPUs (Intel Xeon).", "Our DFT code, r²SCAN single point with band energies (20 atoms, 36 k-points, bands at 94 k-points): 16 s on 16 vCPUs (Intel Xeon).", "Our DFT code, r²SCAN single point with band energies, 2 runs (20 atoms): 23 s (60 k-points, bands at 4 k-points) and 28 s (36 k-points, bands at 10 k-points) on 4 vCPUs (Intel Xeon).", "Our DFT code, HSE06 single point (20 atoms, 24 k-points): 51 s on 16 vCPUs (Intel Xeon).", "Our DFT code, r²SCAN DFPT Γ-point phonons, permittivity and Born charges with their ground state (20 atoms, 36 k-points, further k-points of its own for the field's response): 45 s on 16 vCPUs (Intel Xeon).", "pydefect, finite-size charge corrections, 13 runs: 1 to 2 s each on 4 vCPUs (AMD EPYC), summing to 22 s.", "Its runs, timed or not, include those on the perfect crystal, and the semilocal search for the defect's structures."]}}